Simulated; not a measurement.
{"formula": "GaAlP2", "space_group": "R3m", "property": "point defect", "of": {"defect": "Mg on Ga's site"}, "method": {"name": "DD-RSH-CAM supercell at one k-point, with the atoms held where r²SCAN left them after a search in PBEsol, and corrected for its size", "program": "VASP 6.6.1, with our DFT code for the band gap and the permittivities, and pydefect 0.10.1 for the correction", "known_error": "Four deep acceptors' levels were 0.4 to 1.2 eV deeper than measured."}, "notes": ["Charges from +1 to −1 were calculated, in a supercell of 48 atoms whose images lie 10.2 Å apart. There, at one mean-value k-point, away from Γ, VASP relaxed six defect structures with PBEsol, and then, with r²SCAN, the best at each charge that the defect held. A relaxation stops, often at its first step in the second functional, once it is predicted to gain under 4 meV more in the first or 8 meV in the second, and that gain is counted. One that runs out of steps may have up to 50 meV left. The size correction (after Kumagai and Oba) uses a static permittivity of 10.4 to 10.5 by axis.", "Only the nearest neighbours are listed, so longer bonds may be left out.", "A shallow level's depth isn't the hybrid's own, since the model takes its mass and permittivity from the study in r²SCAN.", "The remaining notes are on the crystal's structure and ground state.", "The gap in r²SCAN is typically 20 to 30% too narrow, by our tests."], "caution": "Some of these results are doubtful; see the notes after them.", "structure": {"cell": {"a": 3.866, "c": 18.936}, "sites": [["Ga", "3a", 0, 0, 0], ["Al", "3a", 0, 0, 0.4997], ["P", "3a", 0, 0, 0.125], ["P", "3a", 0, 0, 0.6249]], "relaxed_in": "r²SCAN", "starting_structure": "a guess, made by putting other elements into another crystal's structure, and relaxing or resizing it with learned potentials"}, "values": {"host_band_gap_eV": 2.37, "stable_charges": [0, -1], "transition_levels": [{"charges": "0/-1", "above_valence_band_eV": 0.07, "below_conduction_band_eV": 2.3, "kind": "shallow acceptor"}]}, "ground_state": {"method": "r²SCAN", "program": "our DFT code", "energy_above_hull_meV_per_atom": 3, "magnetic_order": "none"}, "notes_on_the_results": {"notes": ["VASP then ran DD-RSH-CAM on two of the defect's structures and on the perfect cell, with the atoms held. Those are the states that were stable in r²SCAN or might become so, and the hybrid hasn't tested any other charge. The valence-band top is the perfect cell's highest level, moved by r²SCAN's step from its k-point to the true top, and the gap of 2.4 eV is DD-RSH-CAM's by our DFT code. DD-RSH-CAM's share of exact exchange falls from 100% at short range to 12% at long range, which is the inverse of the crystal's electronic permittivity, and is half way between at 0.4 Å.", "As the Fermi level rises through the gap, the defect's charge goes from 0 to −1. (0/−1) is shallow: no deeper state of its hole was found, and a hydrogen-like model with a calculated band mass of 0.55 free-electron masses binds it by roughly 0.069 eV. No positive state was found to be stable in the gap.", "Counting from the valence-band top, the study from r²SCAN's energies, in HSE06's gap of 2.3 eV, has (0/−1) shallow, about 0.069 eV from the valence-band top by a hydrogen-like model.", "At a charge of −1, it has 4 P at 2.46 Å, where Ga had 4 P at 2.37 Å.", "In DD-RSH-CAM some of the charge is in a band at a charge of 0, so that state is left out.", "These further numbers aren't settled. A state at a charge of 0 isn't counted, since some of the charge is in a band. If it is counted, then by DD-RSH-CAM's own states, at 0 and −1, (0/−1) lies 0.37 eV above the valence-band top. The energy of so spread a hole depends on the cell. At its one k-point, the perfect crystal's highest filled level lies 0.10 eV below the valence-band top, and the hole gains up to 0.22 eV by exchange with itself."]}, "run_times": {"this_property": ["Our DFT code, r²SCAN DFPT permittivity and Born charges with their ground state (4 atoms, 196 k-points, further k-points of its own for the field's response): 19 s on 4 vCPUs (AMD EPYC).", "Our DFT code, RPA@r²SCAN dielectric matrix at one q-point with its ground state (4 atoms, 4 k-points, 733 empty bands, 150 eV screening cutoff): 6 s on 4 vCPUs (AMD EPYC).", "Our DFT code, DD-RSH-CAM single point (4 atoms, 108 k-points): 11 s on 16 vCPUs (AMD EPYC).", "Our DFT code, DD-RSH-CAM's screened stand-in single point with band energies (4 atoms, 108 k-points, bands at 1 k-point): 16 s on 16 vCPUs (AMD EPYC).", "Our DFT code, r²SCAN single point (4 atoms, 108 k-points): 4 s on 4 vCPUs (AMD EPYC).", "Our DFT code, HSE06 single point with band energies (4 atoms, 108 k-points, bands at 1 k-point): 13 s on 16 vCPUs (AMD EPYC).", "Our DFT code, r²SCAN single point with band energies (4 atoms, 256 k-points, bands at 4 k-points): 3 s on 4 vCPUs (AMD EPYC).", "Our DFT code, r²SCAN DFPT Γ-point phonons, permittivity and Born charges with their ground state (4 atoms, 196 k-points, further k-points of its own for the field's response): 23 s on 4 vCPUs (AMD EPYC).", "pydefect, finite-size charge corrections, 6 runs: 2 to 3 s each on 4 vCPUs (AMD EPYC), summing to 14 s.", "Its runs, timed or not, include those on the perfect crystal, and the semilocal search for the defect's structures."]}}